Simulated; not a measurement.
{"formula": "Ti8PdSi2Sb4", "space_group": "I-42m", "property": "Bader charges", "method": {"name": "r²SCAN, with Bader's analysis of the density", "program": "our DFT code", "known_error": "In our tests on over 100 crystals, our DFT code's and VASP's mean charges of an element differed by 0.01 e in the median, and by about 0.3 e at most, in perchlorates, where our DFT code's match a calculation with all the electrons."}, "notes": ["A Bader charge is not an oxidation state: in a salt it's usually smaller, and in an alloy it also counts how the atoms share the space.", "Our own script averages the atoms' charges, and gives any maximum of the density on a bond between two like atoms of a non-metal or metalloid to those atoms.", "Electrons between the atoms, as in an electride, count as an atom's unless the density has a maximum there.", "The values leave out spin–orbit coupling."], "caution": "The crystal's structure or ground state is in some doubt; see the notes after the results.", "structure": {"cell": {"a": 10.317, "c": 4.99}, "sites": [["Ti", "16j", 0.079, 0.294, 0.245], ["Pd", "2a", 0, 0, 0], ["Si", "4c", 0, 0.5, 0], ["Sb", "8i", 0.1521, 0.1521, 0.72]], "relaxed_in": "r²SCAN", "starting_structure": "a calculated one, made by putting other elements into a structure from the Materials Project or the Crystallography Open Database and relaxing it with the learned potential PET-OMat"}, "values": {"mean_charges_e": {"Ti": 1.1, "Pd": -0.63, "Si": -1.69, "Sb": -1.2}, "mean_basin_volumes_Å3": {"Ti": 11.8, "Pd": 21.1, "Si": 19.4, "Sb": 27.7}}, "ground_state": {"method": "r²SCAN", "program": "our DFT code", "energy_above_hull_meV_per_atom": 0, "magnetic_order": "antiferromagnetic", "kind_of_order_is_decided_in_this_method": false}, "notes_on_the_results": {"notes": ["The remaining notes are on the crystal's structure and ground state.", "The magnetic order is undecided, since the lowest states are too close to rank with confidence. DFT often gives a metal weak moments that the real one lacks, so this one's may not be real."]}, "run_times": {"this_property": ["Our DFT code, r²SCAN single point with Bader charges (30 atoms, 160 k-points, spin-polarised): 1.9 min on 16 vCPUs (AMD EPYC)."]}}